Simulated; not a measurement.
{"formula": "Hf3Ni3PdAs4", "space_group": "Pm", "property": "Bader charges", "method": {"name": "r²SCAN, with Bader's analysis of the density", "program": "our DFT code", "known_error": "In our tests on over 100 crystals, our DFT code's and VASP's mean charges of an element differed by 0.01 e in the median, and by about 0.3 e at most, in perchlorates, where our DFT code's match a calculation with all the electrons."}, "notes": ["Sites are numbered by element in the order of the structure's list, and are given only where an element's atoms differ by 0.05 e or more.", "A Bader charge is not an oxidation state: in a salt it's usually smaller, and in an alloy it also counts how the atoms share the space.", "Our own script averages the atoms' charges, and gives any maximum of the density on a bond between two like atoms of a non-metal or metalloid to those atoms.", "Electrons between the atoms, as in an electride, count as an atom's unless the density has a maximum there.", "The values leave out spin–orbit coupling."], "structure": {"cell": {"a": 6.403, "b": 3.806, "c": 7.391, "beta": 91.01}, "sites": [["Hf", "1a", 0, 0, 0], ["Hf", "1a", 0.4998, 0, 0.134], ["Hf", "1b", 0.5618, 0.5, 0.5035], ["Ni", "1a", 0.8818, 0, 0.375], ["Ni", "1b", 0.1751, 0.5, 0.2606], ["Ni", "1b", 0.6754, 0.5, 0.8799], ["Pd", "1a", 0.407, 0, 0.7524], ["As", "1a", 0.2567, 0, 0.4352], ["As", "1a", 0.8076, 0, 0.6883], ["As", "1b", 0.2801, 0.5, 0.9458], ["As", "1b", 0.7963, 0.5, 0.196]], "relaxed_in": "r²SCAN", "starting_structure": "a calculated one from the Open Quantum Materials Database"}, "values": {"mean_charges_e": {"Hf": 1.67, "Ni": -0.18, "Pd": -0.51, "As": -0.99}, "charges_of_unlike_sites_e": {"Hf1": 1.67, "Hf2": 1.62, "Hf3": 1.73, "Ni1": -0.14, "Ni2": -0.2, "Ni3": -0.21, "As1": -0.88, "As2": -0.79, "As3": -1.03, "As4": -1.26}, "mean_basin_volumes_Å3": {"Hf": 13.5, "Ni": 13.2, "Pd": 17.8, "As": 20.6}}, "ground_state": {"method": "r²SCAN", "program": "our DFT code", "energy_above_hull_meV_per_atom": 30, "magnetic_order": "none"}, "run_times": {"this_property": ["Our DFT code, r²SCAN single point with Bader charges (11 atoms, 480 k-points): 47 s on 16 vCPUs (Intel Xeon)."]}}